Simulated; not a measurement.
{"formula": "Ni4AmO8", "space_group": "C2/m", "property": "refractive index and optical absorption", "method": {"name": "r²SCAN+U by independent particles, moved to HSE06's gap, without excitons, local fields, phonons or spin–orbit coupling", "program": "dft", "known_error": "We have no test on magnets, and in our tests on 54 other crystals with direct gaps over 1.2 eV, it missed the refractive index measured below the gap by 3% on average."}, "notes": ["Spin–orbit coupling, which is left out, splits a partly filled f shell, and may change the gap and this spectrum markedly.", "HSE06 can hold up moments and open a false gap in a compound that is really a metal, as many with one d electron or a mixed valence are.", "The onsets share the error of HSE06's gap. We have no test on such magnets, and in our tests on four magnetic dioxides of actinides HSE06 missed the measured gap by 0.3 eV on average.", "Coordinates of k are in the reciprocal axes of the conventional cell.", "The remaining notes are on the crystal's structure and ground state.", "Nearly all the compounds of Am from which the hull is built are copies of like elements' compounds, so a missing competing phase is likelier than usual.", "A partly filled 5f shell has several states in r²SCAN, and a calculation can end in one that is up to 0.1 eV per atom above the lowest, with another gap and another ranking of the magnetic orders. In our tests against measurement, r²SCAN bound trivalent americium too weakly, by about 0.8 eV for each Am atom, and tetravalent by 0.4. So it can make americium divalent where it really isn't.", "The ground state's moments on americium are the spins alone, without the orbital moments that spin–orbit coupling brings. In trivalent americium, the usual kind, the orbital moment cancels the spin, so americium may really have no moment.", "r²SCAN puts the filled 5f levels of americium too high and the empty ones too low, so the real gap may be much wider than r²SCAN's, as it was by 1.5 to 2 eV in our tests of three dioxides.", "r²SCAN+U can choose the wrong magnetic order, or give one to a crystal that really has none.", "With a U, an order of the d orbitals can distort a crystal far more than it really does."], "caution": "Some of these results are doubtful; see the notes after them.", "structure": {"cell": {"a": 10.042, "b": 5.683, "c": 6.255, "beta": 120.72}, "sites": [["Ni", "2a", 0, 0, 0], ["Ni", "2b", 0, 0.5, 0], ["Ni", "4e", 0.25, 0.25, 0], ["Am", "2c", 0, 0, 0.5], ["O", "4i", 0.2173, 0, 0.1696], ["O", "4i", 0.2608, 0, 0.8089], ["O", "8j", 0.0083, 0.2322, 0.7949]], "relaxed_in": "r²SCAN+U (U = 2.4 eV on Ni)", "starting_structure": "a guess, made by putting other elements into another crystal's structure, with its cell estimated from like compounds, by learned potentials and a fit to DFT's volumes"}, "values": {"refractive_index_at_long_wavelengths": 2.72, "electronic_permittivity": 7.42, "refractive_index_at_589_nm": 3.08, "refractive_index_at_589_nm_by_polarisation": {"at 57° from c": 2.65, "at 26° from a": 3.3, "along b": 3.28}, "birefringence_at_long_wavelengths": 0.251, "birefringence_at_589_nm": 0.654, "abbe_number": null, "onset_of_direct_absorption_at_1_per_μm_eV": 1.7, "onset_above_band_gap_eV": 0.12, "onset_of_direct_absorption_at_10_per_μm_eV": 1.89, "direct_absorption_at_589_nm_per_μm": 22, "efficiency_of_an_ideal_solar_cell_0.5_μm_thick_by_direct_absorption_percent": 26.3}, "ground_state": {"method": "r²SCAN+U", "program": "dft", "energy_above_hull_meV_per_atom": 122, "magnetic_order": "ferromagnetic", "kind_of_order_is_decided_in_this_method": false}, "notes_on_the_results": {"notes": ["Every transition is moved up by 1.14 eV, which makes the least direct gap 1.65 eV, as in HSE06. The band gap in HSE06 is 1.57 eV, and without phonons nothing is absorbed between the two.", "The transition across r²SCAN+U's least direct gap, at the zone-boundary point k = (1, 0, −0.5), is forbidden or nearly so: its Kane energy 2|p|²/m is under 0.01 eV. The first transition at that point whose mean Kane energy is 1 eV or more lies 1.84 eV higher.", "Some polarisation reaches 1 per μm at 1.66 eV, and at 1.83 eV all of them do, a spread of 0.16 eV. The first polarisation lies at 47° from a and the last along b, 90° apart.", "Up to 9 eV, the mean ε₂, smoothed by 0.1 eV, has peaks of 5.7 at 2.1 eV, 9.1 at 3.5 eV and 5.3 at 5.1 eV.", "Light of 589 nm lies above the direct gap, so the index there is the real part of a complex one, which we haven't tested and which can change fast with the wavelength. The mean index doesn't rise from 656 nm to 486, where it is 3.65 and 2.93, so it has no Abbe number.", "Sunlight (AM1.5G) offers 26.4 mA/cm² above the band gap of 1.57 eV, of which a film 500 nm thick on a mirror, with no reflection at its front, absorbs 22.4 by direct transitions. With only the radiative loss of a perfect absorber with that gap, a film's efficiency would be 26.3%. That is as uncertain as the absorption near the edge.", "The shift exceeds the gap that it corrects, so the strength of the absorption near the edge is uncertain. Where that absorption is strong, the index is uncertain too, even at long wavelengths. In a magnet one shift for all transitions is crude, and those within an ion's own shell, which colour many such crystals, are missing. With Am, spin–orbit coupling could lower the edge by anything from almost nothing to about 1.2 eV, and no value from this spectrum is corrected for that. If p, d or f levels of Am form a band edge, spin–orbit coupling mixes them, which can brighten a weak or forbidden transition, though not one that parity forbids, and can shrink the spread between polarisations. r²SCAN+U misplaces the f levels of Am, so the transitions from or to them are unreliable.", "The remaining notes are on the crystal's structure and ground state.", "The crystal's relaxation began in space group R-3m with 13 atoms in the primitive cell, and didn't keep that symmetry.", "The magnetic order is undecided, since the lowest states are too close to rank with confidence.", "The gap depends on the order: in r²SCAN+U and on the same k-points, another state, with a net moment of 5.0 μB per formula unit, has a gap that is 0.11 eV wider."]}, "run_times": {"this_property": ["HSE06 single point with band energies, 2 runs (13 atoms, 48 k-points, bands at 8 k-points, spin-polarised): 3.4 to 4.7 min each on 16 vCPUs (Intel Xeon).", "PBEsol+U single point, 2 runs (13 atoms, 16 k-points, spin-polarised): 15 to 21 s each on 4 vCPUs (Intel Xeon).", "PBEsol+U search for the lowest filling of the orbitals (13 atoms, 16 k-points, spin-polarised, light settings): 2.0 min on 4 vCPUs (Intel Xeon).", "r²SCAN+U single point with independent-particle optics, 2 runs (13 atoms, 280 k-points, spin-polarised): 58 s (1 k-point for the optics, 49 empty bands) and 13 min (68 empty bands, k·p interpolation between the k-points) on 16 vCPUs (Intel Xeon).", "Together these used 6.0 vCPU-hours."]}}